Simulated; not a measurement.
{"formula": "Rb2Pa(BO3)2", "space_group": "R-3m", "property": "band gap", "method": {"name": "HSE06, without phonons or spin–orbit coupling", "program": "dft", "known_error": "We have no test on such magnets, and in our tests on four magnetic dioxides of actinides HSE06 missed the measured gap by 0.3 eV on average."}, "notes": ["Whether the gap is direct is judged in the zone of the magnetic cell, which is twice as large as the crystal's primitive cell and folds its bands.", "Spin–orbit coupling, which is left out, splits a partly filled f shell, and may change this gap markedly.", "The remaining notes are on the crystal's structure and ground state.", "Few compounds of Pa have been made, so a missing competing phase is likelier than usual.", "A partly filled 5f shell has several states in r²SCAN, and a calculation can end in one that is up to 0.1 eV per atom above the lowest, with another gap and another ranking of the magnetic orders.", "r²SCAN puts the filled 5f levels of protactinium too high and the empty ones too low, so the real gap may be much wider than r²SCAN's, as it was by 1.5 to 2 eV in our tests of three dioxides.", "r²SCAN can choose the wrong magnetic order, or give one to a crystal that really has none."], "caution": "The crystal's structure or ground state is in some doubt; see the notes after the results.", "structure": {"cell": {"a": 5.553, "c": 18.915}, "sites": [["Rb", "6c", 0, 0, 0.2086], ["Pa", "3a", 0, 0, 0], ["B", "6c", 0, 0, 0.4047], ["O", "18h", 0.1436, 0.8564, 0.5951]], "relaxed_in": "r²SCAN", "starting_structure": "a calculated one from the Alexandria database"}, "values": {"band_gap_eV": 2.84, "gap_type": "indirect", "least_direct_gap_eV": 2.9, "band_gap_with_spin_orbit_eV": null, "sizes_of_the_largest_moments_within_atomic_spheres_μB": {"Pa": 0.8}}, "ground_state": {"method": "r²SCAN", "program": "dft", "energy_above_hull_meV_per_atom": 15, "band_gap_eV": 1.29, "band_gap_with_spin_orbit_eV": 1.17, "magnetic_order": "antiferromagnetic", "kind_of_order_is_decided_in_this_method": false}, "notes_on_the_results": {"notes": ["HSE06 with spin–orbit coupling isn't set up here for magnets. The change that the coupling makes in r²SCAN would leave a gap of 2.71 eV, but what it does to this partly filled shell there needn't hold in HSE06.", "The remaining notes are on the crystal's structure and ground state.", "The ground state's moments on protactinium are the spins alone, without the orbital moments that spin–orbit coupling brings. The real moments on protactinium, and their order, may be quite different, or they may vanish.", "The magnetic order is undecided, since the lowest states are too close to rank with confidence.", "The gap depends on the order: in r²SCAN and on the same k-points, another state, with a net moment of 1.0 μB per formula unit, has a gap that is 0.17 eV narrower."]}, "run_times": {"this_property": ["HSE06 single point with band energies, 2 runs (22 atoms, 24 k-points, bands at 5 k-points, spin-polarised): 3.5 to 3.8 min each on 16 vCPUs (Intel Xeon).", "PBEsol+U single point, 2 runs (22 atoms, 8 k-points, spin-polarised): 16 to 18 s each on 4 vCPUs (Intel Xeon).", "PBEsol+U search for the lowest filling of the orbitals (22 atoms, 8 k-points, spin-polarised, light settings): 8 s on 4 vCPUs (Intel Xeon).", "Together these used 2.0 vCPU-hours."]}}